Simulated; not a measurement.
{"formula": "Sm2Cu3As3", "space_group": "Pnma", "property": "orbital make-up of the electronic states", "method": {"name": "r²SCAN, with Löwdin's projections of the states", "program": "our DFT code", "known_error": "In our tests on 61 crystals, our DFT code and VASP agreed within 0.05 eV on a centre and 1 point on a share nine times in ten, but another choice of orbitals often changes a share by 10 to 60% of itself, and typically moves a centre by 0.1 eV, or by 0.3 for an early metal's d and 0.7 for a metal's p."}, "notes": ["Our DFT code projects the states on free atoms' orbitals, made orthogonal by Löwdin's method, and our own script averages over energy, so counts and shares are approximate.", "A shell's centre is the mean energy of the middle 80% of its filled states, over all its element's atoms, and its marks are the means around their 10% and 90% points. Its count includes its share of the bonds, so a formally empty shell has one too.", "Energies are from the Fermi level, and states are counted down to −12 eV, or −17 for Sm 5d, As 4s and As 4p. A shell may have gaps between its marks, so its centre is a mean and needn't be a level. Weight in a distant band can pull a mark far out, and the centre too.", "Densities of states are of both spins, and are converged to about 5%, except beside narrow peaks and in dips. Those at the Fermi level are averaged over about 0.1 eV, so beside a steep edge they take in its tail.", "The rest of the states lies in shells that aren't named, such as most elements' outer s, or in no orbital, as between the atoms. Most metals' empty p shells aren't projected on, so their neighbours' counts and shares take in part of that weight.", "The d shell of Sm is wide enough to take in part of the neighbours' states, so its weight in the filled states and at the Fermi level can be too high.", "The remaining notes are on the crystal's structure and ground state.", "Sm is calculated as trivalent, with its 4f electrons held in the core, so their moment and levels are left out. Its PAW file is pslibrary's, regenerated with an added f projector that was set by agreement with VASP."], "caution": "The crystal's structure or ground state is in some doubt; see the notes after the results.", "values": {"filled_shells": {"Sm 5d": {"electrons_per_atom": 2.2, "centre_eV": null, "lower_mark_eV": null, "upper_mark_eV": -1.0}, "Cu 3d": {"electrons_per_atom": 9.7, "centre_eV": -3.36, "lower_mark_eV": -4.5, "upper_mark_eV": -2.1}, "As 4s": {"electrons_per_atom": 1.6, "centre_eV": -11.55, "lower_mark_eV": -12.4, "upper_mark_eV": -7.9}, "As 4p": {"electrons_per_atom": 4.0, "centre_eV": -3.47, "lower_mark_eV": -5.9, "upper_mark_eV": -1.1}}, "states_at_the_fermi_level_per_eV_per_atom": 0.056, "mean_states_per_eV_per_atom_in_ranges_from_the_fermi_level": {"−1.5 to 0 eV": 0.35, "−0.3 to 0 eV": 0.12, "0 to 0.3 eV": 0.061, "0 to 1.5 eV": 0.31}, "shares_at_the_fermi_level_percent": {"Sm 5d": 41, "As 4p": 34, "Cu 3d": 15, "As 4s": 2, "the rest": 8}, "states_at_the_fermi_level_per_eV_per_atom_of_its_element": {"Sm 5d": 0.092, "Cu 3d": 0.023, "As 4s": 0.003, "As 4p": 0.051}}, "structure": {"cell": {"a": 13.428, "b": 4.025, "c": 11.095}, "sites": [["Sm", "4c", 0.0026, 0.25, 0.1589], ["Sm", "4c", 0.2949, 0.25, 0.0672], ["Cu", "4c", 0.0124, 0.25, 0.6018], ["Cu", "4c", 0.2766, 0.25, 0.3561], ["Cu", "4c", 0.3321, 0.25, 0.7747], ["As", "4c", 0.0981, 0.25, 0.3982], ["As", "4c", 0.1449, 0.25, 0.7602], ["As", "4c", 0.3675, 0.25, 0.5571]], "relaxed_in": "r²SCAN", "starting_structure": "a calculated one from the Materials Project"}, "ground_state": {"method": "r²SCAN", "program": "our DFT code", "energy_above_hull_meV_per_atom": 21, "magnetic_order_without_4f_moments": "none"}, "notes_on_the_results": {"notes": ["Part of Sm 5d lies far down, among the s bands, which pull its lower mark down to −9.4 eV, and can pull its centre too, which comes out at −3.32 eV, so neither is given as a value.", "Within 1.5 eV of the Fermi level the density of states, per eV and atom and averaged over about 0.1 eV, is highest (0.75) at the lower end of that range. Within 1.5 eV of the Fermi level it is lowest (0.043) at +0.05 eV.", "The remaining notes are on the crystal's structure and ground state.", "The ground state's bands, in r²SCAN, touch or overlap only slightly, and that functional can close a real gap."]}, "run_times": {"this_property": ["Our DFT code, r²SCAN single point with density of states (32 atoms, 108 k-points, 480-point k-mesh for the density of states): 6.2 min on 16 vCPUs (Intel Xeon)."]}}